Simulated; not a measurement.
{"formula": "GdYAg2O4", "space_group": "P-3m1", "property": "orbital make-up of the electronic states", "method": {"name": "r²SCAN, with Löwdin's projections of the states", "program": "our DFT code", "known_error": "In our tests on 61 crystals, our DFT code and VASP agreed within 0.05 eV on a centre and 1 point on a share nine times in ten, but another choice of orbitals often changes a share by 10 to 60% of itself, and typically moves a centre by 0.1 eV, or by 0.3 for an early metal's d and 0.7 for a metal's p."}, "notes": ["Our DFT code projects the states on free atoms' orbitals, made orthogonal by Löwdin's method, and our own script averages over energy, so counts and shares are approximate.", "A shell's centre is the mean energy of the middle 80% of its filled states, over all its element's atoms, and its marks are the means around their 10% and 90% points. Its count includes its share of the bonds, so a formally empty shell has one too.", "What a shell has below the lowest energy that is counted, as in the 2s bands of N, O and F, is left out, so its count can be short.", "r²SCAN puts Gd's filled 4f states about 3 eV too high, and its empty ones too low.", "Energies are from the valence-band top, and states are counted down to −12 eV. A shell may have gaps between its marks, so its centre is a mean and needn't be a level. Weight in a distant band can pull a mark far out, and the centre too.", "The shares of the highest filled and the lowest empty state are means over any states that are degenerate with them. Those within 0.3 eV can differ, since a flatter band nearby can outweigh that state.", "The d shells of Gd and Y are wide enough to take in part of the neighbours' states, so their weight in the filled states can be too high.", "These states are calculated without spin–orbit coupling, which would split Gd 4f.", "The remaining notes are on the crystal's structure and ground state.", "The gap in r²SCAN is typically 20 to 30% too narrow, by our tests.", "r²SCAN can choose the wrong magnetic order, or give one to a crystal that really has none."], "caution": "Some of these results are doubtful; see the notes after them.", "values": {"filled_shells": {"Ag 4d": {"electrons_per_atom": 9.7, "centre_eV": -2.49, "lower_mark_eV": -4.0, "upper_mark_eV": -0.7}, "Gd 5d": {"electrons_per_atom": 1.2, "centre_eV": -2.75, "lower_mark_eV": -4.3, "upper_mark_eV": -0.9}, "Gd 4f": {"electrons_per_atom": 7.1, "centre_eV": -2.37, "lower_mark_eV": -2.8, "upper_mark_eV": -1.7}, "Y 4d": {"electrons_per_atom": 1.2, "centre_eV": -2.76, "lower_mark_eV": -4.3, "upper_mark_eV": -1.0}, "O 2p": {"electrons_per_atom": 5.0, "centre_eV": -2.37, "lower_mark_eV": -4.3, "upper_mark_eV": -0.6}}, "shares_within_0.3_eV_of_the_valence_band_top_percent": {"Ag 4d": 44, "O 2p": 37, "Gd 4f": 2, "Gd 5d": 1, "Y 4d": 1, "the rest": 16}, "shares_within_0.3_eV_of_the_conduction_band_bottom_percent": {"Ag 4d": 19, "O 2p": 17, "Gd 5d": 1, "the rest": 62}, "shares_of_the_highest_filled_state_percent": {"Ag 4d": 49, "O 2p": 32, "Gd 4f": 1, "the rest": 18}, "shares_of_the_lowest_empty_state_percent": {"Ag 4d": 21, "O 2p": 13, "Gd 5d": 1, "the rest": 64}}, "structure": {"cell": {"a": 3.542, "c": 12.411}, "sites": [["Ag", "2d", "1/3", "2/3", 0.2517], ["Gd", "1a", 0, 0, 0], ["Y", "1b", 0, 0, 0.5], ["O", "2d", "1/3", "2/3", 0.0861], ["O", "2d", "1/3", "2/3", 0.4174]], "relaxed_in": "r²SCAN", "starting_structure": "a calculated one from the Open Quantum Materials Database"}, "ground_state": {"method": "r²SCAN", "program": "our DFT code", "energy_above_hull_meV_per_atom": 4, "magnetic_order": "antiferromagnetic"}, "notes_on_the_results": {"notes": ["The rest of the states lies in shells that aren't named, such as most elements' outer s, or in no orbital, as between the atoms. At the conduction-band bottom it is so large that the named shells are a poor description. Most metals' empty p shells aren't projected on, so their neighbours' counts and shares take in part of that weight."]}, "run_times": {"this_property": ["Our DFT code, r²SCAN single point with density of states (16 atoms, 84 k-points, 720-point k-mesh for the density of states, spin-polarised): 2.8 min on 16 vCPUs (Intel Xeon)."]}}